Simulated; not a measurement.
{"step": "ScCp2* → Sc(Cp)* + (Cp)*", "abbreviations": {"Cp": "cyclopentadienyl, C5H5"}, "face": "Al₃Sc(111)", "about": "Part of a network of reactions for the thermal atomic layer deposition of Al3Sc on itself. The slab was cut from the crystal at rev-vdW-DF2's lattice (a = 4.094 Å), and is 7.3 Å thick, with its lowest 50% of atoms held and Al and Sc outermost. In rev-vdW-DF2 it had the lowest surface energy of 9 endings of 5 low-index faces that aren't polar, each in its smallest cell, at chemical potentials midway between those of the film's equilibria with its two neighbouring solids. In rev-vdW-DF2's tests of this slab with Cl, CO and an adatom, a finer k-mesh than the energies' moved an energy of adsorption by up to 0.03 eV (2.3%), a wider cell (where the site was the same) by 0.04 eV (2.8%), and more held layers by 0.11 eV (7.6%), where the percentages are of those energies' mean size.", "method": "Plane-wave PAW DFT in our DFT code. rev-vdW-DF2 made the structures and vibrations, from starts that learned potentials proposed, and r²SCAN+rVV10, optB88-vdW and RPBE are single points on those structures. optB88-vdW is close kin to rev-vdW-DF2, so their agreement shows little, and RPBE has no dispersion, so it binds large fragments too weakly. A star marks what is adsorbed. Each fragment is alone in its cell on a clean face, where a film that grows is crowded and rough. Energies are electronic, with no zero-point energy unless they say so. The slab is Al84Sc28, with its lowest 56 atoms held, in a cell of 2.03 nm² by 25 Å, with a dipole correction. Its k-mesh is 2×2 shifted for structures and 2×2 shifted for energies, which are extrapolated from a Gaussian smearing of 0.2 eV. Each energy had a search for lower electronic states. rev-vdW-DF2's also tested for a magnet, and the other methods have spin only where it found one. Wavenumbers are with the slab held still, so by the reduced mass the stretch of a bond to one of its atoms is too low, by up to about half where that atom is much the lighter. Reactants and products are each at their lowest found, and apart, from runs that aren't among those timed here. Atoms count as bonded within 1.22 times the sum of their covalent radii plus 0.1 Å, and hollows of different stacking aren't told apart.", "search": "The learned potential PET-MAD began 32 scans, and refined the lowest, which it also tried at 24 other places. Another learned potential climbed from 32 copies of the lowest tops. DFT tried 3 of the lowest paths, and a lower one may exist. Moves between sites and conformers are taken to be faster than the step. One calculator jumped between all these structures, which is the likely cause of any warning on its trajectory's energy.", "known_errors": ["Against 15 barriers of small molecules on Ru, Rh, Ir and NiAl, derived from measurements (three are those of functionals that match molecular beams, one of them RPBE), the mean absolute error was 0.41 eV (46% of the mean size) in rev-vdW-DF2, 0.50 (55%) in r²SCAN+rVV10, 0.35 (39%) in optB88-vdW and 0.16 (18%) in RPBE. On average rev-vdW-DF2 put the 7 from the gas 0.56 eV (77%) too low, the 5 splittings on the surface 0.29 eV (31%) too low and the 3 recombinations 0.28 eV (22%) too high. In rev-vdW-DF2, 29 differences between them of over 0.2 eV (0.87 on average) were 58% off, and 86% had the right sign. So rev-vdW-DF2 missed our pass mark (0.2 eV and 25%, with differences under 50% off and 85% right in sign). RPBE met it. Trends between faces are barely tested. No measured case had a halogen, a precursor or a large ligand, or was on Mo or a silicide.", "In all 26 whole reactions that were checked against tabulated enthalpies (of metal halides, carbonyls and RuO₄), all four methods put the way from the gaseous precursor to the film too far uphill, by a mean 1.6 to 1.9 eV a molecule (47% to 57% of the mean size). Their spread doesn't show this error, and how it's shared among the steps is unknown.", "A random 162 steps were searched again on PET-MAD alone, about three times as hard and from another seed. In rev-vdW-DF2 its top was over 0.1 eV lower (about 14% of a typical barrier) in 24, and that much higher in 11. Only 10 of the lower ones were converged saddles that lead to the products, and those were at most 0.5 eV lower.", "As a test of the program alone, VASP made r²SCAN+rVV10 single points on the same structures for 1099 steps of smaller fragments without spin. Its barriers differed from our DFT code's by a mean 0.004 eV (0.6% of their mean size), and by at most 0.03."], "outcome": "The top is a saddle that was converged on DFT's forces, with a negative curvature along its mode. DFT relaxations from its two sides gave the structures before and after it. Those could stop at 0.05 eV/Å, so either may be a shelf and no true minimum.", "top_above_the_reactants_eV": {"rev-vdW-DF2": 0.57, "r²SCAN+rVV10": 0.66, "optB88-vdW": 0.58, "RPBE": 0.45, "range": "0.21 eV, 37% of their mean size (0.09 eV without RPBE)"}, "reaction_energy_eV": {"rev-vdW-DF2": -0.07, "r²SCAN+rVV10": -0.07, "optB88-vdW": -0.05, "RPBE": -0.24, "range": "0.19 eV, 177% of their mean size (0.02 eV without RPBE)", "signs": "agree"}, "rates": {"about": "By transition-state theory, at kT/h over the highest in free energy of the top and the two sides, with no tunnelling, diffusion or count of equivalent paths. Where two fragments meet, a constant is per site, and is to be multiplied by both coverages. The adsorbate's atoms vibrate harmonically on a rigid slab, with imaginary modes and those under 50 cm⁻¹ raised to that, which understates the entropy of what is loosely bound.", "°C": [200, 300, 400], "forward": {"rev-vdW-DF2_zero_point_change_to_the_top_eV": 0.0, "rev-vdW-DF2_prefactor_over_the_top_at_300_°C_per_s": "9.8e+12", "log10_rate_constant_per_s": {"rev-vdW-DF2": [6.9, 8.0, 8.7], "r²SCAN+rVV10": [5.9, 7.2, 8.1], "optB88-vdW": [6.8, 7.9, 8.7], "RPBE": [8.2, 9.0, 9.6], "range": [2.3, 1.8, 1.5], "range_without_RPBE": [1.0, 0.8, 0.6]}}, "backward": {"rev-vdW-DF2_zero_point_change_to_the_top_eV": -0.01, "rev-vdW-DF2_prefactor_over_the_top_at_300_°C_per_s": "2.3e+12", "log10_rate_constant_per_s": {"rev-vdW-DF2": [5.6, 6.8, 7.6], "r²SCAN+rVV10": [4.6, 6.0, 7.0], "optB88-vdW": [5.8, 6.9, 7.7], "RPBE": [5.1, 6.4, 7.3], "range": [1.2, 0.9, 0.7], "range_without_RPBE": [1.2, 0.9, 0.7]}}}, "in_rev-vdW-DF2": {"apart": {"ScCp2*": "Sc to 3 Al and 1 Sc; C to 1 Sc (×5)", "Sc(Cp)*": "Sc to 3 Al and 1 Sc", "(Cp)*": "C to 1 Sc (×5)"}, "along_the_path": {"before": {"eV_against_the_top_on_the_structures_mesh": -0.53, "parting_Sc1–C2_Å": 2.71, "bonded": "Sc to 3 Al and 2 Sc; C to 1 Sc (×5)"}, "top": {"eV_against_the_top_on_the_structures_mesh": 0.0, "parting_Sc1–C2_Å": 4.16, "bonded": "Sc to 2 Al and 1 Sc; C to 1 Sc (×5)"}, "after": {"eV_against_the_top_on_the_structures_mesh": -0.6, "parting_Sc1–C2_Å": 5.5, "bonded": "Sc to 3 Al; C to 1 Sc (×5)"}}, "at_the_top": {"bonds_to_the_slab_Å": {"Sc1–Al(s)": [2.6, 3.37], "Sc1–Sc(s)": [3.43], "C2–Sc(s)": [2.53], "C4–Sc(s)": [2.53], "C6–Sc(s)": [2.55], "C8–Sc(s)": [2.56], "C10–Sc(s)": [2.55]}, "own_bonds_Å": {"C2–C4": 1.42, "C4–C6": 1.42, "C6–C8": 1.43, "C2–C10": 1.42, "C8–C10": 1.42, "Sc1–C12": 2.46, "Sc1–C14": 2.46, "C12–C14": 1.42, "Sc1–C16": 2.43, "C14–C16": 1.42, "Sc1–C18": 2.44, "C16–C18": 1.43, "Sc1–C20": 2.47, "C12–C20": 1.42, "C18–C20": 1.42}, "bader_charge_e": 0.1, "bader_charges_e": {"Sc1": 1.36, "C2": -0.15, "C4": -0.16, "C6": -0.18, "C8": -0.18, "C10": -0.16, "C12": -0.2, "C14": -0.15, "C16": -0.17, "C18": -0.18, "C20": -0.15}, "work_function_eV": {"clean": 4.43, "with_it": 3.94}, "d_band_centre_of_the_bonded_atoms_when_clean_eV": 1.96, "largest_move_of_a_slab_atom_Å": 0.52, "wavenumbers_cm-1": "56i 32 47 59 64 71 79 90 154 204 252 262 281 292 364 589 590 596 598 743 760 766 768 776 804 810 816 824 827 849 860 864 893 987 988 991 995 1036 1038 1043 1049 1105 1111 1234 1235 1339 1343 1347 1350 1405 1408 1413 1416 3007 3094 3105 3115 3123 3125 3126 3137 3142 3151", "structure_Å": "Sc1 0.00 0.00 2.06; C2 -1.05 3.98 2.69; H3 -0.64 2.99 2.88; C4 -2.43 4.30 2.60; H5 -3.26 3.62 2.73; C6 -2.53 5.71 2.43; H7 -3.46 6.29 2.47; C8 -1.22 6.25 2.42; H9 -0.96 7.31 2.45; C10 -0.30 5.18 2.57; H11 0.78 5.27 2.69; C12 -2.07 -0.88 3.05; H13 -2.93 -1.25 2.48; C14 -1.00 -1.68 3.55; H15 -0.85 -2.74 3.35; C16 -0.17 -0.85 4.34; H17 0.74 -1.16 4.86; C18 -0.73 0.46 4.34; H19 -0.33 1.33 4.87; C20 -1.91 0.44 3.56; H21 -2.58 1.27 3.37; Sc(s) -2.46 -0.96 -0.13; Al(s) -1.92 1.83 -0.02; Al(s) 0.27 -0.11 -0.52; Sc(s) -1.43 4.80 0.32"}}, "notes": ["Whatever has over nine atoms other than H is in a wider cell than the rest. Each energy is taken against its own cell's clean slab."], "run_times": ["a search for a fragment's poses with the learned potential PET-MAD (133 atoms): 1,210 s on 16 vCPUs (AMD EPYC).", "a search for a step's saddles with the learned potential PET-MAD (133 atoms): 3,959 s on 16 vCPUs (AMD EPYC).", "rev-vdW-DF2 search for a saddle and its ends in our DFT code, with the learned potential PET-MAD choosing the steps, 2 runs (133 atoms): 889 to 918 s each on 16 vCPUs (AMD EPYC).", "rev-vdW-DF2 relaxation of a slab in our DFT code (112 atoms): 53 s on 16 vCPUs (AMD EPYC).", "rev-vdW-DF2 single point on a slab in our DFT code, with a search for lower electronic states, 3 runs (112 to 133 atoms): 30 to 324 s each on 16 vCPUs (AMD EPYC).", "r²SCAN+rVV10 single point on a slab in our DFT code, with a search for lower electronic states, 2 runs (112 to 133 atoms): 126 to 151 s each on 16 vCPUs (AMD EPYC).", "optB88-vdW single point on a slab in our DFT code, with a search for lower electronic states, 2 runs (112 to 133 atoms): 43 to 52 s each on 16 vCPUs (AMD EPYC).", "RPBE single point on a slab in our DFT code, with a search for lower electronic states, 2 runs (112 to 133 atoms): 25 to 31 s each on 16 vCPUs (AMD EPYC).", "searches for saddles and their ends with a learned potential, and not DFT (133 atoms): 31 s on one shared H100.", "rev-vdW-DF2 force constants of an adsorbate by finite differences in our DFT code, 4 runs (133 atoms): 630 to 1,741 s each on 16 vCPUs (AMD EPYC, Intel Xeon)."]}